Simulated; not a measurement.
{"formula": "ZnNbF6", "space_group": "P312", "property": "effective masses", "method": {"name": "r²SCAN without spin–orbit coupling or phonons, as the bare bands' conductivity masses, averaged over each edge's carriers at 300 K", "program": "The DFT code and BoltzTraP2 26.3.1"}, "notes": ["A carrier's mass is the harmonic mean over directions.", "The distance to the next band is the least at one k-point, among the states within 0.1 eV of the edge.", "The masses are averaged over magnetic domains.", "The moments are held in their order, which a real crystal may have lost at 300 K. Another order, even of nearly the same energy, can halve or double a heavy mass.", "Values are capped at 50 mₑ. A heavier mass is only rough, and the interpolation's noise can make it far too light.", "The magnetic cell is 4 times as large as the crystal's primitive cell. That folds the bands, so the next band can be the same one, brought from another wavevector.", "The remaining notes are on the crystal's structure and ground state.", "r²SCAN can choose the wrong magnetic order, or give one to a crystal that really has none."], "caution": "Some of these results are doubtful; see the notes after them.", "values": {"electron_mass_mₑ": 49, "electron_masses_by_direction_mₑ": {"in the ab plane": "over 50", "along c": 36}, "electron_density_of_states_mass_mₑ": 17, "effective_density_of_conduction_states_at_300_K_per_cm3": 1.8e+21, "distance_to_the_next_conduction_band_of_its_spin_eV": 0.01, "hole_mass_mₑ": 29, "hole_masses_by_direction_mₑ": {"in the ab plane": 26, "along c": 36}, "hole_density_of_states_mass_mₑ": 14, "effective_density_of_valence_states_at_300_K_per_cm3": 1.3e+21, "distance_to_the_next_valence_band_of_its_spin_eV": 0.0}, "structure": {"cell": {"a": 4.984, "c": 4.822}, "sites": [["Zn", "1a", 0, 0, 0], ["Nb", "1d", "1/3", "2/3", 0.5], ["F", "6l", 0.027, 0.3389, 0.2513]], "relaxed_in": "r²SCAN", "starting_structure": "a calculated one from the Alexandria database"}, "ground_state": {"method": "r²SCAN", "program": "dft", "energy_above_hull_meV_per_atom": 29, "magnetic_order": "antiferromagnetic", "kind_of_order_is_decided_in_this_method": false}, "notes_on_the_results": {"notes": ["Electrons: 59 mₑ in the ab plane and 36.2 along c, with a harmonic mean of 49.0. Their density-of-states mass, with all bands and valleys, is 17.3 mₑ. At the edge's own wavevector, the next band of its spin lies 0.07 eV higher. Among the states within 0.1 eV of the edge, that vertical distance falls to about 0.01 eV.", "The gap of these bands, 0.80 eV, is well under HSE06's, 2.35, so their edges may be other states than the real ones, or have other shapes.", "The remaining notes are on the crystal's structure and ground state.", "The magnetic order is undecided, since the lowest states are too close to rank with confidence.", "The gap depends on the order: in r²SCAN and on the same k-points, another state, with a net moment of 1.0 μB per formula unit, has a gap that is 0.17 eV narrower.", "In its magnetic order, a distortion strains the crystal by up to 3.0% and shifts atoms by up to 0.07 Å, which is averaged out in the structure that is given.", "Without a U, the gap in r²SCAN of a compound with moments on an open d shell can be several times too narrow."], "on_the_method": {"known_error": "We have no test on magnets or on bands as narrow as its electrons' and holes', whose masses depend strongly on the functional, and whose real carriers often hop as small polarons."}}, "run_times": {"this_property": ["r²SCAN single point with band energies, 4 runs (32 atoms, 128 k-points, spin-polarised): from 43 s (bands at 42 k-points) to 6.8 min (bands at 320 k-points) on 16 vCPUs, summing to 14 min.", "BoltzTraP2, band interpolation and Boltzmann transport (32 atoms, 12 bands, 78 irreducible k-points): 5 s on 4 vCPUs (AMD EPYC).", "Together these used 3.6 vCPU-hours."]}}